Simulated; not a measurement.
{"film": "amorphous In–Ga–Zn oxide (In:Ga:Zn = 2:1:3)", "defect": "one added H", "series": "Added H atoms in amorphous In–Ga–Zn oxide (In:Ga:Zn = 2:1:3), from site to site", "method": "Plane-wave PAW DFT in our DFT code, at the one k-point (¼, ¼, ¼) and at the film's own fixed lattice. r²SCAN found the structures, with the middle of a smooth cutoff at 330 eV in the searches and then at 540 eV. HSE06, DD-PBE0 and HISS are single points at those structures, at 510 eV. DD-PBE0 has 1/ε∞ = 0.26 of exact exchange, by the film's calculated ε∞, and HISS is a double range-separated hybrid. An even number of electrons was relaxed without spin, and then tested for a lower magnetic state in r²SCAN, but in the hybrids only at saddles with a narrow gap. \"HSE06, relaxed\" is no single point, but has each structure converged again in HSE06. At each charge DFT relaxed starting structures about the site, and for a full shell that stayed there a learned potential proposed more. The lowest form at the site was taken, which needn't be the lowest in the cell. Where hops were searched, it then settled, step by step, into any lower minimum that it reaches with its electrons kept, either over less than 0.2 eV or, if that minimum is no hop away, by a way no higher than its lowest hop. Values are for the settled form unless they say otherwise. H was searched throughout one sphere, of radius 3.5 Å about an O, so its forms lie at different places. At +1 it's a hydroxyl. At −1 it was searched as H⁻ on metal, and separately as a hydroxyl beside two electrons that metals trap within 4.2 Å of the H, and a level takes the lower of those in each method unless it says otherwise. That second search mostly began by drawing two metals together as the O between them made way. It had no learned potential, hops or settling, so how fast its form arises is unknown, and charge 0 wasn't started from it. A hop moves an O or H by over 1.5 Å to another site, or changes what an H is bonded to. It keeps any trapped electrons at every minimum and saddle on its way, and in r²SCAN has a barrier back of at least 0.15 eV. Its barrier is r²SCAN's highest saddle over the start, with no zero-point energy or correction for images. Where it has several, those within 0.1 eV of that one were tested too, and some lower ones, as where its prefactor is large. Its rate adds the waiting time over any of them that lengthens the wait by a quarter or more in some method. An untested one may still be the slowest. A rate is along that one way, and counts no time in any minimum but the start. A hop's end may fall further. A single hop may be undone, so these aren't the activation energies of diffusion. Climbing-image nudged elastic bands (NEBs) ran towards the likeliest neighbouring minima. A saddle was sought at each hump, and any that converged was relaxed down both sides, until saddles, or NEBs with no hump, joined the two ends, or a few rounds had run. The lowest hops found are given, with each sort of end in turn. Rates are from harmonic transition-state theory with quantum modes and no thermal expansion, times Skodje and Truhlar's tunnelling factor for a parabolic barrier. A prefactor is one saddle's rate divided by exp(−barrier/kT), so it includes the zero-point energy, which the barrier leaves out. Every method's rate has r²SCAN's prefactor, in which any other mode within 15 cm⁻¹ of zero counts as 15. The modes are the whole cell's, at the lower cutoff. Structures and charges are r²SCAN's. In, Ga and Zn count as bonded to O within 2.65, 2.35 and 2.5 Å, and to H within 2.45, 2.2 and 2.25. A bond to O is broken or made if it passes that by 0.15 Å on both sides. Coordinates are in Å from the O, the vacant site, the H or the middle of two H.", "film's_making": "The film is modelled by 7 cubic, periodic and stoichiometric cells of 162 atoms, with no surface and no hydrogen of their own. A learned potential cooled each from a melt, at 10 K/ps from 1,900 to 700 K, at no pressure. 3 more of this film's cells were dropped for beginning to crystallise. r²SCAN relaxed the cells to zero pressure, though a cube keeps a shear stress of about 1 GPa, and aged them: it put a vacancy (neutral, and +2) or a proton at each O, or a hydride beside each metal atom, relaxed, undid that and relaxed again, and kept any form that was over 0.04 eV lower with no O–O or metal–metal bond. A wider search can still find lower ones. A sputtered or ALD film isn't made so, and its structure may differ.", "known_errors": "At 34 sites r²SCAN's search was repeated with twice the effort and another seed. Of their 50 lowest barriers, 37 stayed within 0.05 eV. The rest moved by a median of 24%, and three several-fold, mostly as the defect began in another form. At the full cutoff and with opposite finite differences, 12 hops' r²SCAN prefactors moved by 0.08 of a decade (root mean square; 20%), but the harmonic approximation itself wasn't tested. Converged again in cells eight times as large, in r²SCAN at the lower cutoff, 61 barriers moved by 0.10 eV (root mean square; 12% of their mean), and most where the defect rearranges the film widely. Nine more had saddles whose filled level lay over r²SCAN's conduction edge or within 0.3 eV of it, and at least four of those ionised. Even with their electrons kept at the defect, the nine fell by 25% on average (17% in HSE06 at those structures), and two by over 75%. At the same structures, 31 r²SCAN barriers differed in VASP by 0.05 eV (root mean square; 6%). Against the RPA at the same structures, 36 barriers of defects with H were on average 12% lower in r²SCAN, and 7 to 8% in HSE06 and DD-PBE0, while HISS's scattered by 12%. For 24 of bare vacancies, the root mean square difference was 5% in HSE06 and DD-PBE0, 10% in r²SCAN and 14% in HISS. ", "lab_check": "We found no measurement of single hops in a film, or of H⁻'s, so only H⁺'s long-range diffusion was tested. For H⁺ in crystalline In₂O₃, HSE06's diffusivity at 450 °C was 6 times the measured one, within our bar of 30 times, but its activation energy was 44% (0.21 eV) too high, which misses our bar of 25%. In amorphous InGaZnO₄, HSE06's diffusivity (a geometric mean of eight cells) was off from four measured ones by a factor of 12 (from the logarithms' root mean square), within the bar of 30, being about 12 times too low at 100 °C and 19 times too high at 400. Its activation energy was 54% (0.44 eV) over the slope through those four, which misses the bar of 25%, and the other methods' were 46 to 68% over. The search was widened after the first comparison, in which HSE06 had a factor of 14 and 61%. The four are from one study, by way of a later paper's figure, of films rich in H whose ratio we took to be 1:1:1, and don't lie on one line: deuterium's slope up to 200 °C is 0.89 eV, and H's from 300 °C is 1.29. In crystalline ZnO, where we set no bar as measured slopes disagree, HSE06's diffusivity at 300 °C was about 85 times two measured ones, which traps may lower. Models of films' anneals and transistors' drift that were built on like calculations have missed their tests against measurements.", "cell": {"atoms": "In24 Ga12 Zn36 O90", "side_Å": 12.76, "film's_density_g/cm³": 6.06}, "site": "cell 7, site 80, an O that was chosen at random, apart from its cell's others", "charges": [{"charge": "+1", "start": {"hydrogen_is": "a hydroxyl", "hydrogen": [{"nearest_O_Å": 0.987, "next_O_Å": 1.83, "between_those_O_Å": 2.77, "nearest_O's_metals": "Zn at 1.99 Å (4 O), Zn at 2.13 Å (4 O), Zn at 2.16 Å (5 O)", "Bader_charge_e": 0.59}]}, "search": "18 relaxations at neighbouring places, 37 NEBs and 49 saddles", "hops": [{"hop": "the proton moves to another O", "saddles_on_the_way": 2, "H_moves_Å": [2.46], "film's_change": {"furthest_move": "Zn by 0.71 Å", "move_over_0.5_Å": "1 Zn and 1 O", "bonds_broken": "1 Zn–O", "bonds_made": "1 Zn–O"}, "saddle": {"its_unstable_mode_moves_most": "H", "hydrogen": [{"nearest_O_Å": 0.98, "next_O_Å": 1.79, "between_those_O_Å": 2.61, "nearest_O's_metals": "Ga at 1.87 Å (4 O), Zn at 2.00 Å (4 O), Zn at 2.25 Å (5 O)", "Bader_charge_e": 0.6}], "atoms_within_3.5_Å_of_the_moving_H_xyz": "H 0.00 0.00 0.00; O -0.77 0.41 -0.44; O 1.75 -0.24 -0.30; Zn 0.94 1.62 -1.28; Zn 1.37 -1.18 1.40; Ga -1.34 -0.96 -1.57; Zn -1.30 1.89 0.79; O -0.27 -1.22 2.44; O -1.26 -2.45 -0.49; O 0.30 2.31 1.85; O 0.12 -1.50 -2.62; In 1.59 -2.22 -1.38; O -0.56 3.09 -0.66; Zn -1.09 -2.81 1.45", "imaginary_wavenumber_cm⁻¹": 82}, "end": {"hydrogen_is": "a hydroxyl", "hydrogen": [{"nearest_O_Å": 1.009, "next_O_Å": 1.54, "between_those_O_Å": 2.53, "nearest_O's_metals": "Zn at 1.95 Å (4 O), Zn at 2.03 Å (4 O), In at 2.28 Å (5 O)", "Bader_charge_e": 0.63}]}, "end_over_the_start_eV": {"r²SCAN": 0.28, "HSE06": 0.31, "DD-PBE0": 0.31, "HISS": 0.33, "HSE06, relaxed": 0.3}, "barrier_eV": {"r²SCAN": 0.51, "HSE06": 0.55, "DD-PBE0": 0.55, "HISS": 0.64, "HSE06, relaxed": 0.56}, "barrier's_range_across_methods": {"eV": 0.13, "percent_of_their_mean": 23}, "zero-point_change_eV": -0.05, "rates": {"100 °C": {"prefactor_THz": 19.0, "log10_of_the_rate_per_second": {"r²SCAN": 6.4, "HSE06": 5.9, "DD-PBE0": 5.8, "HISS": 4.7, "HSE06, relaxed": 5.8}, "range_in_decades": 1.8, "H's_rate_over_D's": 1.1}, "250 °C": {"prefactor_THz": 17.0, "log10_of_the_rate_per_second": {"r²SCAN": 8.3, "HSE06": 7.9, "DD-PBE0": 7.9, "HISS": 7.1, "HSE06, relaxed": 7.9}, "range_in_decades": 1.3, "H's_rate_over_D's": 1.0}, "400 °C": {"prefactor_THz": 16.0, "log10_of_the_rate_per_second": {"r²SCAN": 9.4, "HSE06": 9.1, "DD-PBE0": 9.1, "HISS": 8.4, "HSE06, relaxed": 9.0}, "range_in_decades": 1.0, "H's_rate_over_D's": 1.0}}}, {"hop": "the proton moves to another O", "saddles_on_the_way": 3, "at_the_highest": "H turns on its O", "H_moves_Å": [3.44], "film's_change": {"furthest_move": "O by 0.69 Å", "move_over_0.5_Å": "2 O", "bonds_made": "1 Zn–O"}, "saddle": {"its_unstable_mode_moves_most": "H", "hydrogen": [{"nearest_O_Å": 0.968, "next_O_Å": 2.51, "between_those_O_Å": 3.41, "nearest_O's_metals": "Ga at 1.87 Å (4 O), Zn at 1.97 Å (4 O)", "Bader_charge_e": 0.57}], "atoms_within_3.5_Å_of_the_moving_H_xyz": "H 0.00 0.00 0.00; O 0.75 0.28 -0.55; Zn 1.04 2.00 0.37; Ga 0.84 -0.92 -1.98; O -1.37 -0.03 2.11; Ga -1.95 -1.53 0.53; O -2.71 -0.11 -0.47; O -0.68 2.54 0.85; O 1.01 -2.51 -1.06; O 1.93 -1.28 1.93; Zn 0.20 -1.00 2.85; O -0.78 -0.84 -2.81; Zn -2.09 0.38 -2.20; O -0.66 -2.50 1.64; Zn 1.13 -2.82 0.89; Zn -0.83 1.88 2.63", "imaginary_wavenumber_cm⁻¹": 318}, "end": {"hydrogen_is": "a hydroxyl", "hydrogen": [{"nearest_O_Å": 1.02, "next_O_Å": 1.6, "between_those_O_Å": 2.61, "nearest_O's_metals": "Ga at 1.86 Å (4 O), Zn at 2.07 Å (4 O), Zn at 2.12 Å (4 O)", "Bader_charge_e": 0.63}]}, "end_over_the_start_eV": {"r²SCAN": 0.22, "HSE06": 0.26, "DD-PBE0": 0.26, "HISS": 0.34, "HSE06, relaxed": 0.26}, "barrier_eV": {"r²SCAN": 0.67, "HSE06": 0.74, "DD-PBE0": 0.74, "HISS": 0.81, "HSE06, relaxed": 0.74}, "barrier's_range_across_methods": {"eV": 0.14, "percent_of_their_mean": 19}, "zero-point_change_eV": -0.06, "other_saddles_that_slow_it": [{"over_r²SCAN's_highest_eV": {"r²SCAN": 0.0, "HSE06": 0.03, "DD-PBE0": 0.04, "HISS": 0.09}, "imaginary_wavenumber_cm⁻¹": 239, "zero-point_change_eV": -0.07, "prefactor_THz": {"100 °C": 110.0, "250 °C": 92.0, "400 °C": 88.0}}], "rates": {"100 °C": {"prefactor_THz": 120.0, "log10_of_the_rate_per_second": {"r²SCAN": 4.7, "HSE06": 3.5, "DD-PBE0": 3.4, "HISS": 1.8, "HSE06, relaxed": 3.5}, "range_in_decades": 2.9, "H's_rate_over_D's": 1.3}, "250 °C": {"prefactor_THz": 100.0, "log10_of_the_rate_per_second": {"r²SCAN": 7.2, "HSE06": 6.4, "DD-PBE0": 6.3, "HISS": 5.2, "HSE06, relaxed": 6.4}, "range_in_decades": 2.0, "H's_rate_over_D's": 1.3}, "400 °C": {"prefactor_THz": 97.0, "log10_of_the_rate_per_second": {"r²SCAN": 8.6, "HSE06": 8.0, "DD-PBE0": 7.9, "HISS": 7.1, "HSE06, relaxed": 8.0}, "range_in_decades": 1.5, "H's_rate_over_D's": 1.3}}, "notes": ["Its rates, and H's over D's (in r²SCAN), count the other saddle given too, while the barrier and the prefactor beside them are those of r²SCAN's highest alone. A height over it is from single points at both saddles, as the search left them, with spin tested only at a narrow gap. Relaxed HSE06 takes HSE06's."]}, {"hop": "the proton moves to another O", "saddles_on_the_way": 2, "at_the_highest": "H turns on its O", "H_moves_Å": [3.79], "film's_change": {"furthest_move": "O by 0.63 Å", "move_over_0.5_Å": "1 O", "bonds_made": "1 Zn–O"}, "saddle": {"its_unstable_mode_moves_most": "H", "hydrogen": [{"nearest_O_Å": 0.967, "next_O_Å": 2.05, "between_those_O_Å": 2.96, "nearest_O's_metals": "Zn at 1.94 Å (4 O), Zn at 2.03 Å (4 O)", "Bader_charge_e": 0.53}], "atoms_within_3.5_Å_of_the_moving_H_xyz": "H 0.00 0.00 0.00; O 0.05 -0.50 -0.82; O -0.89 1.22 1.39; Zn -1.75 -0.70 0.92; Zn 1.88 -0.51 -1.47; In 1.09 1.92 1.16; Zn -0.67 -2.35 -1.29; Zn 1.75 -1.29 1.77; O 2.82 -0.96 0.17; O 0.90 2.85 -0.79; Zn -0.64 2.28 -1.98; O -2.35 -2.05 -0.37; O -3.12 0.42 0.05; O 1.49 0.47 2.74; O 0.57 -2.77 1.68; Zn -2.41 2.27 0.47; O -1.67 -1.16 2.81", "imaginary_wavenumber_cm⁻¹": 302}, "end": {"hydrogen_is": "a hydroxyl", "hydrogen": [{"nearest_O_Å": 0.971, "next_O_Å": 2.4, "between_those_O_Å": 2.89, "nearest_O's_metals": "Zn at 2.03 Å (4 O), Zn at 2.08 Å (5 O), Zn at 2.10 Å (4 O)", "Bader_charge_e": 0.56}]}, "end_over_the_start_eV": {"r²SCAN": 0.2, "HSE06": 0.2, "DD-PBE0": 0.2, "HISS": 0.22, "HSE06, relaxed": 0.21}, "barrier_eV": {"r²SCAN": 0.83, "HSE06": 0.85, "DD-PBE0": 0.85, "HISS": 0.84, "HSE06, relaxed": 0.85}, "barrier's_range_across_methods": {"eV": 0.02, "percent_of_their_mean": 2}, "zero-point_change_eV": -0.02, "rates": {"100 °C": {"prefactor_THz": 9.6, "log10_of_the_rate_per_second": {"r²SCAN": 1.7, "HSE06": 1.6, "DD-PBE0": 1.6, "HISS": 1.7, "HSE06, relaxed": 1.5}, "range_in_decades": 0.2, "H's_rate_over_D's": 1.5}, "250 °C": {"prefactor_THz": 9.5, "log10_of_the_rate_per_second": {"r²SCAN": 5.0, "HSE06": 4.8, "DD-PBE0": 4.8, "HISS": 4.9, "HSE06, relaxed": 4.8}, "range_in_decades": 0.2, "H's_rate_over_D's": 1.4}, "400 °C": {"prefactor_THz": 9.7, "log10_of_the_rate_per_second": {"r²SCAN": 6.8, "HSE06": 6.7, "DD-PBE0": 6.7, "HISS": 6.7, "HSE06, relaxed": 6.6}, "range_in_decades": 0.1, "H's_rate_over_D's": 1.3}}}]}, {"charge": "−1", "start": {"hydrogen_is": "H on metal", "hydrogen": [{"nearest_O_Å": 2.469, "its_metals": "Ga at 1.55 Å (3 O), Zn at 1.89 Å (4 O)", "Bader_charge_e": -0.39}]}, "search": "22 relaxations at neighbouring places, 17 NEBs and 25 saddles", "ionising": "It can give electrons to the conduction band, as it becomes a hydroxyl. In r²SCAN the lowest such way found has its top 1.26 eV over the start. That is only an upper bound, and has no rate, since the band lies well over its true edge at this k-point.", "hops": [{"hop": "from H on metal to a hydroxyl", "saddles_on_the_way": 1, "H_moves_Å": [2.0], "film's_change": {"furthest_move": "O by 0.35 Å"}, "saddle": {"its_unstable_mode_moves_most": "H", "hydrogen": [{"nearest_O_Å": 1.342, "next_O_Å": 2.66, "between_those_O_Å": 2.84, "nearest_O's_metals": "Ga at 1.86 Å (4 O), Zn at 1.94 Å (4 O), In at 2.32 Å (5 O)", "its_metals": "Ga at 1.79 Å (3 O)", "Bader_charge_e": 0.14}], "atoms_within_3.5_Å_of_the_moving_H_xyz": "H 0.00 0.00 0.00; O -0.52 1.05 -0.66; Ga -0.06 -1.47 1.01; Ga -0.31 2.54 0.44; Zn 2.38 0.52 1.04; O 0.87 1.87 1.67; O -1.69 -2.09 0.10; O 2.54 0.47 -0.96; O 0.21 -1.26 -2.45; In 1.24 1.88 -1.92; Zn -2.16 1.12 -1.70; O -0.66 -0.98 2.73; Zn -3.00 -0.77 0.55; Zn -1.20 -2.36 -1.80; Zn 0.15 0.73 3.21", "imaginary_wavenumber_cm⁻¹": 1300}, "end": {"hydrogen_is": "a hydroxyl", "hydrogen": [{"nearest_O_Å": 0.978, "next_O_Å": 2.19, "between_those_O_Å": 3.0, "nearest_O's_metals": "Ga at 1.90 Å (4 O), Zn at 1.97 Å (4 O), In at 2.43 Å (5 O)", "Bader_charge_e": 0.61}], "trapped_electrons": {"of_the_highest_filled_level": "Ga with 3 O has 22% (and gains 0.75 e), Zn with 4 O has 10% (and gains 0.22 e)", "closest_of_those_metals": "Ga–Zn at 2.77 Å, against 3.18 in the perfect film"}}, "end_over_the_start_eV": {"r²SCAN": 0.52, "HSE06": 0.58, "DD-PBE0": 0.62, "HISS": 0.91, "HSE06, relaxed": 0.56}, "barrier_eV": {"r²SCAN": 1.01, "HSE06": 1.12, "DD-PBE0": 1.15, "HISS": 1.44, "HSE06, relaxed": 1.13}, "barrier's_range_across_methods": {"eV": 0.43, "percent_of_their_mean": 37}, "zero-point_change_eV": -0.14, "rates": {"100 °C": {"prefactor_THz": 6400.0, "log10_of_the_rate_per_second": {"HSE06": 0.7, "DD-PBE0": 0.3, "HISS": -3.6, "HSE06, relaxed": 0.6}, "range_in_decades": 4.4, "H's_rate_over_D's": 4.6}, "250 °C": {"prefactor_THz": 1400.0, "log10_of_the_rate_per_second": {"HSE06": 4.4, "DD-PBE0": 4.1, "HISS": 1.3, "HSE06, relaxed": 4.3}, "range_in_decades": 3.1, "H's_rate_over_D's": 2.5}, "400 °C": {"prefactor_THz": 780.0, "log10_of_the_rate_per_second": {"HSE06": 6.5, "DD-PBE0": 6.3, "HISS": 4.1, "HSE06, relaxed": 6.4}, "range_in_decades": 2.4, "H's_rate_over_D's": 2.0}}, "notes": ["At the saddle, in r²SCAN, the highest filled level lies over the conduction edge or within 0.3 eV of it, so in a larger cell the band may take its electrons.", "At the end, in r²SCAN and HSE06, the highest filled level lies over the conduction edge or within 0.3 eV of it, so in a larger cell the band may take its electrons."]}, {"hop": "H moves among the metals", "saddles_on_the_way": 1, "H_moves_Å": [3.32], "film's_change": {"furthest_move": "O by 1.76 Å", "move_over_0.5_Å": "4 O and 1 In", "bonds_broken": "1 In–O and 4 Zn–O", "bonds_made": "2 In–O, 1 Ga–O and 1 Zn–O"}, "saddle": {"its_unstable_mode_moves_most": "H", "hydrogen": [{"nearest_O_Å": 2.252, "its_metals": "Zn at 1.61 Å (4 O), Ga at 1.95 Å (4 O), In at 2.37 Å (5 O)", "Bader_charge_e": -0.43}], "atoms_within_3.5_Å_of_the_moving_H_xyz": "H 0.00 0.00 0.00; Zn 1.13 0.08 1.14; Ga -1.36 0.04 -1.40; O -1.05 -1.74 -0.97; O 2.00 1.09 -0.55; In 1.54 -0.99 -1.51; O -2.14 1.07 -0.03; O 0.13 -0.01 -2.63; O -0.03 0.45 2.71; Zn -1.63 -2.17 0.85; O 2.14 -1.95 0.19; Zn -1.24 2.67 0.66; Zn 1.16 2.60 -1.47; O -2.65 -1.08 1.98", "imaginary_wavenumber_cm⁻¹": 86}, "end": {"hydrogen_is": "H on metal", "hydrogen": [{"nearest_O_Å": 2.233, "its_metals": "Zn at 1.60 Å (3 O), In at 1.93 Å (5 O)", "Bader_charge_e": -0.43}]}, "end_over_the_start_eV": {"r²SCAN": 0.86, "HSE06": 0.89, "DD-PBE0": 0.9, "HISS": 0.99, "HSE06, relaxed": 0.87}, "barrier_eV": {"r²SCAN": 1.53, "HSE06": 1.49, "DD-PBE0": 1.5, "HISS": 1.59, "HSE06, relaxed": 1.49}, "barrier's_range_across_methods": {"eV": 0.1, "percent_of_their_mean": 6}, "zero-point_change_eV": -0.02, "rates": {"100 °C": {"prefactor_THz": 9.4, "log10_of_the_rate_per_second": {"r²SCAN": -7.7, "HSE06": -7.2, "DD-PBE0": -7.3, "HISS": -8.5, "HSE06, relaxed": -7.2}, "range_in_decades": 1.3, "H's_rate_over_D's": 1.2}, "250 °C": {"prefactor_THz": 8.3, "log10_of_the_rate_per_second": {"r²SCAN": -1.8, "HSE06": -1.5, "DD-PBE0": -1.6, "HISS": -2.4, "HSE06, relaxed": -1.5}, "range_in_decades": 0.9, "H's_rate_over_D's": 1.1}, "400 °C": {"prefactor_THz": 7.8, "log10_of_the_rate_per_second": {"r²SCAN": 1.4, "HSE06": 1.7, "DD-PBE0": 1.6, "HISS": 1.0, "HSE06, relaxed": 1.7}, "range_in_decades": 0.7, "H's_rate_over_D's": 1.1}}}], "notes": ["The search also has a saddle that r²SCAN converged from a structure to which HSE06 had carried a higher one."]}], "note_on_the_runs": "A run of rough relaxations has up to four, with the time of all and the steps of the longest.", "run_times": ["rough r²SCAN relaxations of a search, in our DFT code, 11 runs (163 atoms): 292 to 2,235 s each on 4 vCPUs (AMD EPYC, Intel Xeon).", "rough r²SCAN bands, with their saddles and descents, in our DFT code, 32 runs (163 atoms): 276 to 3,910 s each on 8 vCPUs (AMD EPYC, Intel Xeon).", "rough r²SCAN bands, with their saddles and descents, in our DFT code, 22 runs (163 atoms): 344 to 5,186 s each on 4 vCPUs (AMD EPYC, Intel Xeon).", "r²SCAN saddle search and single point, in our DFT code, 7 runs (163 atoms): 185 to 571 s each on 8 vCPUs (AMD EPYC, Intel Xeon).", "single points in HSE06, DD-PBE0, HISS, with the search for lower states, in our DFT code, 10 runs (163 atoms): 38 to 122 s each on one H100.", "HSE06 saddle search and single point, in our DFT code, 6 runs (163 atoms): 27 to 73 s each on one H100.", "r²SCAN relaxation and single point, in our DFT code, 5 runs (163 atoms): 156 to 421 s each on 8 vCPUs (AMD EPYC, AMD EPYC 9755, Intel Xeon).", "HSE06 relaxation and single point, in our DFT code, 5 runs (163 atoms): 21 to 39 s each on one H100.", "the whole cell's rough r²SCAN force constants, by finite differences, in our DFT code, 8 runs (163 atoms): 160 to 205 s each on one H100.", "a rough r²SCAN saddle and its descents, in our DFT code (163 atoms): 769 s on 4 vCPUs (Intel Xeon).", "single points in r²SCAN, HSE06, DD-PBE0, HISS, with the search for lower states, in our DFT code, 2 runs (163 atoms): 40 to 47 s each on one H100."]}